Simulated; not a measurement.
{"material": "amorphous SiO₂/largely crystalline HfO₂ with an oxide layer of 50% Ag and 50% V", "family": "dipole layers between amorphous silica and largely crystalline hafnia", "design": {"dopant": "Ag", "codopant": "V", "share": 50}, "added_cations_1e14_per_cm2": {"Ag": 3.63, "V": 3.63}, "method": "Learned potentials made this structure. NEP89 quenched the two films, and PET-MAD relaxed them, and then, with every mass set to 25 u, melted the middle of the stack at 5000 K, held it at 3200 K for 4.5 ps, cooled it to 1400 K in 9 ps and then to 100 K, and relaxed it. r²SCAN in our DFT code at 500 eV (PAW, Γ point, dipole correction) then relaxed it for up to 12 steps, towards 0.12 eV/Å. Atoms tagged 0 stayed where the potentials put them, and those tagged 2 moved as one body. The undoped stacks' and crystalline oxides' values were calculated beforehand in our DFT code, with the same PAW files. A threshold shift is the vacuum step of a blank, which is the same stack with a layer of HfO₂, less this stack's.", "check_against_measurements": {"summary": "This method missed its check against measured shifts twice. At first, against the stack with no layer, only three of La, Al, Y, Mg and Sc had the right sign, where four were asked. The blank was brought in after that, and Ti, Ta, Sr and three lanthanides were tried, the last with Y standing in for them in the melt. Differences between layers were then 0.32 V off (root mean square), where 0.25 was allowed and predicting no change gives 0.44. Against the blank, ten of the 11 shifts were too negative, and two of the three measured as positive weren't reproduced. The most negative shift was about twice the largest reported for it, and for the four new elements with negative measured shifts, differences were no better than predicting none. So the check supports a large change's direction, and not its size. Most measured doses are unknown, and two values are inferred from abstracts. The other elements, and the gap, thickness and energy, are unchecked.", "properties": {"threshold shift": {"bar": "missed, with differences between layers 0.32 V off, where 0.25 was allowed and predicting no change gives 0.44, and two of three measured positive shifts not reproduced", "least_change_taken_as_resolved": "0.75 V"}}}, "limits": "There is no silicon channel, gate metal or fixed charge, and the layer was put at the interface by hand. The potentials have no explicit long-range electrostatics. PET-MAD's energies favour large dipoles more than r²SCAN's do, so it probably exaggerates differences between layers. The slab's free faces can set its gap. The melt's height is fixed by an assumed volume for each oxide, which the added thickness mostly repeats.", "zero_of_the_shifts": "The blank only adds HfO₂ to HfO₂, which should shift nothing, yet its vacuum step lies 0.26 ± 0.05 V from that of the stack with no layer, for an unknown cause. So the zero of these shifts is unsure by about that much, and those from the blank were mostly more negative than the measured ones.", "cells": 123, "threshold_shift_V": {"mean": -0.588, "standard_error": 0.077}, "added_thickness_angstrom": {"mean": 2.763, "standard_error": 0.027}, "slab_gap_r2SCAN_plus_HSE06_opening_eV": {"mean": 2.687, "standard_error": 0.065}, "energy_per_cation_from_crystalline_oxide_eV": {"mean": -0.265, "standard_error": 0.035}, "single_cells_shifts_V": [1.45, -1.83, -1.14, -1.68, -1.0, 0.63, -1.88, 0.86, 0.67, -0.81, -0.82, -0.11, -0.67, -1.04, -1.56, -0.51, 0.06, -0.38, 0.49, -1.44, -0.32, -0.81, -2.27, -0.52, 1.05, -1.34, -0.83, -1.55, -0.55, -0.81, -0.97, -0.45, -1.22, -0.65, -0.62, -1.1, -0.19, -0.99, -1.7, -0.71, 0.33, -0.14, -0.15, -0.08, 0.14, -1.26, 0.53, -0.2, 0.11, -0.87, -1.16, -0.82, -0.29, 0.2, -0.7, -0.33, -0.9, -0.73, -1.15, -1.06, -0.45, 0.14, 1.05, 0.01, -0.86, -1.26, 0.99, -1.06, -0.53, 0.74, 1.24, -0.91, 0.06, -0.85, 0.09, -0.2, -1.21, -1.62, -1.33, -1.62, -0.24, 0.99, -0.87, 1.09, -1.41, -1.93, -1.05, 0.01, 0.33, 1.26, 0.06, 0.25, -0.19, -0.56, -1.14, -2.66, -1.29, -1.14, 0.62, -3.33, -1.74, -0.43, -1.03, -1.53, -0.7, -1.14, -0.82, -1.09, -0.59, -0.28, 0.25, -0.62, -1.41, 0.79, -0.81, -0.22, 0.07, -0.65, -1.6, -1.12, -2.16, -0.55, -0.35], "report": "Means over 123 cells, each ± its standard error. Learned potentials melted, quenched and relaxed them, and r²SCAN relaxed their middles further.\nLeft out: 3 because the gap was under 0.2 eV; 2 because an atom of the melt reached an outer face.\nThreshold shift from the blank: −0.59 ± 0.08 V. Single cells scatter by 0.86 V, with quartiles of −1.14, −0.67 and −0.04 V.\nThat is a dipole of −0.22 ± 0.03 D for each added cation, counted positive where the hafnia's side is positive.\nFrom the stack with no layer, the shift would be −0.32 ± 0.08 V. The check against measurements didn't settle which zero is better.\nFormal ionic charges on the same atoms, with no electronic screening, would give −1.04 ± 0.34 V from the blank.\nIn 4 of the cells, HSE06 at fixed atoms moves the shift by −0.04 ± 0.05 V. That isn't included.\nNo measured shift was compared for Ag.\nNo measured shift was compared for V.\nAg: effective coordination number 3.2, with Ag–O bonds of 2.30 Å. Of its oxygens, 33% also bind Si and 52% Hf. Its depths have a standard deviation of 2.0 Å.\nV: effective coordination number 3.8, with V–O bonds of 1.72 Å. Of its oxygens, 20% also bind Si and 58% Hf. Its depths have a standard deviation of 1.6 Å.\nAgainst the stack with no layer, Si–O–Si bridges change by +0.7 ± 0.2 a cell, and oxygens on just one Si by −1.4 ± 0.4. Against the blank, whose HfO₂ itself opens about two bridges, they change by +2.8 ± 0.2 and −5.5 ± 0.4.\nThickness added to the stack with no layer: +2.76 ± 0.03 Å. The melt was held 2.69 Å taller, by an assumed 37.0 Å³ for each added cation with its oxygen, so this thickness mostly repeats an input.\nGap of the whole slab: 2.69 ± 0.06 eV, against 5.09 in the blank. It is r²SCAN's mean of 1.56 eV, plus the 1.12 eV that HSE06 adds in 4 of the cells.\nIn r²SCAN the highest filled state lies 51% on Ag, 44% on O, with 5% in the two unmelted outer layers. In r²SCAN the lowest empty state lies 70% on V, 25% on O, with 0% in the two unmelted outer layers. A state's shares are as our DFT code divides it among the atoms, and another division would give other shares.\nEnergy to take in a cation from Ag₂O (space group 224, relaxed in r²SCAN in VASP) and V₂O₅ (space group 59, relaxed in r²SCAN in VASP): −0.27 ± 0.03 eV. It includes what the fast quench leaves in the glass.\nr²SCAN's root mean square force on the melted atoms was 0.20 eV/Å before it relaxed them. The largest force left in a cell has a median of 0.10 eV/Å, and is at most 3.26.", "run_times": ["melt and quench of 2 cells with the learned potential PET-MAD, 64 runs (164 atoms): 2,254 to 5,257 s each on 4 vCPUs (AMD EPYC, Intel Xeon).", "r²SCAN relaxation in our DFT code, 126 runs (164 atoms): 85 to 1,202 s each on 16 vCPUs (AMD EPYC, Intel Xeon).", "HSE06 single point in our DFT code, 4 runs (164 atoms): 884 to 1,703 s each on 16 vCPUs (Intel Xeon)."]}